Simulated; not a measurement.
{"formula": "ZnN2H4Te", "space_group": "P2_1", "property": "Pockels effect", "method": {"name": "r²SCAN perturbation theory for χ⁽²⁾, the Raman tensors and the Born charges, and r²SCAN+rVV10 finite displacements for the vibrations at Γ, in a clamped cell at 0 K and at low optical frequency", "program": "The DFT code, with our own scripts for combining those by Veithen, Gonze and Ghosez's formula", "known_error": "In our tests on ten bulk crystals with gaps over 1.5 eV in r²SCAN, a main entry was typically 16% from the measured one and 0.6 to 1.3 times it, but three or four times off against films of AlN and GaN, and other entries were rougher."}, "notes": ["r is in Voigt's notation, with x along a, y along b and z normal to both. Symmetry gives the entries that aren't listed, and all change sign in the inverted crystal.", "Each largest value is over all polarisations of the light and directions of the field. The field's sense, which isn't given, is the one that makes r positive, and its parts' signs follow that.", "A field E changes the refractive index n by −n³rE/2.", "The groups that contain hydrogen are held in one orientation here. In a real crystal such groups often turn or are disordered, which can average their share of the effect away.", "The electrons' and the ions' parts are given for the six largest entries only.", "The values leave out spin–orbit coupling.", "The remaining notes are on the crystal's structure and ground state.", "The gap in r²SCAN+rVV10 is typically 20 to 30% too narrow, by our tests."], "values": {"largest_r_pm_per_V": 1.64, "largest_n3r_pm_per_V": 19.3, "largest_n3r_over_the_permittivity_along_the_field_pm_per_V": 2.89, "of_the_largest_r": {"light_polarised": "at θ = 83° from z and φ = 10° from x", "field": "at θ = 89° from z and φ = 73° from x", "electrons_part_pm_per_V": 1.05, "ions_part_pm_per_V": 0.59, "clamped_permittivity_along_the_field": 6.69, "vibrations_that_give_most": [{"frequency_cm-1": 129, "part_pm_per_V": 0.43, "kinetic_energy": "41% on Te, 32% on Zn and 23% on N"}, {"frequency_cm-1": 108, "part_pm_per_V": 0.17, "kinetic_energy": "60% on N, 17% on Zn, 12% on Te and 11% on H"}, {"frequency_cm-1": 235, "part_pm_per_V": 0.13, "kinetic_energy": "62% on N, 22% on Zn and 15% on H"}]}, "of_the_largest_n3r": {"light_polarised": "along a", "field": "along b", "refractive_index": 2.278, "r_pm_per_V": 1.63, "electrons_part_pm_per_V": 1.03, "ions_part_pm_per_V": 0.6, "vibrations_that_give_most": [{"frequency_cm-1": 129, "part_pm_per_V": 0.39, "kinetic_energy": "41% on Te, 32% on Zn and 23% on N"}, {"frequency_cm-1": 108, "part_pm_per_V": 0.21, "kinetic_energy": "60% on N, 17% on Zn, 12% on Te and 11% on H"}]}, "r_pm_per_V": {"r12": 1.63, "r61": 1.36, "r32": 1.14, "r22": -0.67, "r41": 0.3, "r63": 0.11, "r52": 0.05, "r43": 0.04}, "electrons_parts_pm_per_V": {"r12": 1.03, "r61": 1.12, "r32": 0.35, "r22": -1.04, "r41": 0.07, "r63": 0.04}, "ions_parts_pm_per_V": {"r12": 0.6, "r61": 0.24, "r32": 0.78, "r22": 0.37, "r41": 0.23, "r63": 0.07}, "refractive_indices_for_light_polarised": {"at θ = 1° from z and φ = 0° from x": 1.919, "along b": 2.192, "at θ = 89° from z and φ = 180° from x": 2.278}}, "structure": {"cell": {"a": 4.188, "b": 6.849, "c": 7.224, "beta": 99.5}, "sites": [["Zn", "2a", 0.2317, 0, 0.4484], ["N", "2a", 0.165, 0.8788, 0.1809], ["N", "2a", 0.3928, 0.9531, 0.0681], ["H", "2a", 0.0718, 0.3983, 0.8819], ["H", "2a", 0.203, 0.7319, 0.1967], ["H", "2a", 0.2943, 0.9363, 0.9297], ["H", "2a", 0.4053, 0.1002, 0.0921], ["Te", "2a", 0.2148, 0.3742, 0.3699]], "relaxed_in": "r²SCAN+rVV10", "starting_structure": "a measured one from the Crystallography Open Database"}, "ground_state": {"method": "r²SCAN+rVV10", "program": "dft", "energy_above_hull_meV_per_atom": 134, "magnetic_order": "none"}, "notes_on_the_results": {"notes": ["The electrons' response keeps r²SCAN's own gap, which is about 2.9 eV on its k-mesh, though a mesh can miss the band edges. The cell is clamped, as above its acoustic resonances, so the part that a piezoelectric strain adds is left out.", "The ratio of n³r to the clamped permittivity along the field is largest for about the same light and field as n³r. That permittivity is 6.67."]}, "run_times": {"this_property": ["r²SCAN DFPT Raman tensors and χ⁽²⁾ with their ground state (16 atoms, 96 k-points, 270-point k-mesh for the density and further k-points of its own for the field's response): 3.6 min on 16 vCPUs (AMD EPYC).", "r²SCAN+rVV10 finite-difference Γ-point phonons with their ground state (16 atoms, 72 k-points): 2.1 min on 16 vCPUs (AMD EPYC).", "r²SCAN DFPT permittivity and Born charges with their ground state (16 atoms, 72 k-points, further k-points of its own for the field's response): 41 s on 16 vCPUs (Intel Xeon).", "Together these used 1.7 vCPU-hours."]}}